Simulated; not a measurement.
{"formula": "Sc2I3Br", "space_group": "C2/m", "property": "effective masses", "method": {"name": "r²SCAN+rVV10 without spin–orbit coupling or phonons, as the bare bands' conductivity masses, averaged over each edge's carriers at 300 K", "program": "The DFT code and BoltzTraP2 26.3.1", "known_error": "We have no test on magnets, whose masses depend strongly on the functional."}, "notes": ["The layers lie in the bc plane.", "A carrier's mass is the harmonic mean over directions.", "The distance to the next band is the least at one k-point, among the states within 0.1 eV of the edge.", "A density-of-states mass is that of one band with both spins which would hold as many carriers.", "The moments are held in their order, which a real crystal may have lost at 300 K. Another order, even of nearly the same energy, can halve or double a heavy mass.", "Values are capped at 50 mₑ. A heavier mass is only rough, and the interpolation's noise can make it far too light.", "Coordinates of k are in the reciprocal axes of the conventional cell.", "The remaining notes are on the crystal's structure and ground state.", "Without a U, the gap in r²SCAN+rVV10 of a compound with moments on an open d shell can be several times too narrow.", "r²SCAN+rVV10 can choose the wrong magnetic order, or give one to a crystal that really has none."], "caution": "Some of these results are doubtful; see the notes after them.", "structure": {"cell": {"a": 17.933, "b": 3.945, "c": 13.478, "beta": 125.73}, "sites": [["Sc", "4i", 0.2447, 0, 0.1009], ["Sc", "4i", 0.2519, 0, 0.6049], ["I", "4i", 0.1303, 0, 0.2011], ["I", "4i", 0.3913, 0, 0.5554], ["I", "4i", 0.3923, 0, 0.0726], ["Br", "4i", 0.1594, 0, 0.7228]], "relaxed_in": "r²SCAN+rVV10", "starting_structure": "a calculated one from the Alexandria database"}, "values": {"electron_mass_mₑ": 2.1, "electron_masses_by_direction_mₑ": {"along b": 0.72, "at 2° from the normal to the ab plane": 22, "at 2° from a": "over 50"}, "electron_mass_within_layers_mₑ": 1.4, "electron_density_of_states_mass_mₑ": 3.9, "effective_density_of_conduction_states_at_300_K_per_cm3": 1.9e+20, "conduction_bottom_at": "near k = (0.92, 0.12, 0.07)", "distance_to_the_next_conduction_band_of_its_spin_eV": 0.06, "distance_to_the_conduction_bottom_of_the_other_spin_eV": 0.08, "hole_mass_mₑ": 2.2, "hole_masses_by_direction_mₑ": {"along b": 0.85, "along a": 6.2, "normal to the ab plane": 22}, "hole_mass_within_layers_mₑ": 1.6, "hole_density_of_states_mass_mₑ": 3.4, "effective_density_of_valence_states_at_300_K_per_cm3": 1.6e+20, "valence_top_at": "near k = (0.93, 0.13, −0.1)", "distance_to_the_next_valence_band_of_its_spin_eV": 0.01, "distance_to_the_valence_top_of_the_other_spin_eV": 0.18}, "ground_state": {"method": "r²SCAN+rVV10", "program": "dft", "energy_above_hull_meV_per_atom": 6, "magnetic_order": "ferrimagnetic"}, "notes_on_the_results": {"notes": ["Electrons, whose edge lies at a point near k = (0.92, 0.12, 0.07): 0.72 mₑ along b, 21.7 at 2° from the normal to the ab plane and 86 at 2° from a, with a harmonic mean of 2.08. Within the layers the mass runs from 0.72 mₑ along b to 28.2 along c, with a harmonic mean of 1.41. Their density-of-states mass, that of one band with both spins which would hold as many carriers as all their valleys do, is 3.87 mₑ. At the edge's own wavevector, the next band of its spin lies 0.61 eV higher. Among the states within 0.1 eV of the edge, that vertical distance falls to about 0.06 eV. The other spin's edge lies about 0.08 eV higher.", "The gap of these bands, 0.22 eV, is well under HSE06's, 0.37, so their edges may be other states than the real ones, or have other shapes.", "The remaining notes are on the crystal's structure and ground state.", "The crystal's relaxation moved far from the starting structure.", "Its opposed Sc moments are equal, as in an antiferromagnet, and it counts as ferrimagnetic only because no symmetry relates their sites."]}, "run_times": {"this_property": ["r²SCAN+rVV10 single point with band energies, 7 runs (12 atoms, 120 k-points, spin-polarised): from 11 s (bands at 27 k-points) to 85 s (bands at 320 k-points) on 16 vCPUs, summing to 5.7 min.", "BoltzTraP2, band interpolation and Boltzmann transport (12 atoms, 8 bands, 507 irreducible k-points): 16 s on 4 vCPUs (Intel Xeon).", "Together these used 92 vCPU-minutes."]}}